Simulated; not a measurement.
{"formula": "Fe2Se3", "space_group": "C2/m", "property": "lattice thermal conductivity", "of": {"temperature_K": 600}, "method": {"name": "the phonons' Boltzmann equation with three-phonon, four-phonon and isotope scattering but none by electrons or spins, and wave-like tunnelling between branches, on forces from r²SCAN", "program": "The DFT code, phono3py 4.13 and FourPhonon 1.3, with our own scripts for the force constants", "known_error": "In our tests near 300 K, some in PBEsol, crystals that were too anharmonic for this method or had imaginary modes came out at 0.3 to 4 times the measured value."}, "notes": ["An element's sites are numbered in the order in which the structure lists them.", "The supercells' electrons are smeared by 0.2 eV, which weakens any anomaly that comes from the Fermi surface.", "Wavevectors q are in the reciprocal axes of the conventional cell.", "The remaining notes are on the crystal's structure and ground state.", "Without a U, r²SCAN can turn an insulating sulfide or selenide with moments into a metal, as r²SCAN did GaV₄S₈ in our tests, though most such metals had no gap in HSE06 either.", "r²SCAN can give a metal moments that are too large, or that the real one lacks, and can choose the wrong order."], "caution": "Some of these results are doubtful; see the notes after them.", "values": {"conductivity_W_per_m_K": null}, "structure": {"cell": {"a": 13.252, "b": 3.621, "c": 8.485, "beta": 104.14}, "sites": [["Fe", "4i", 0.144, 0, 0.3184], ["Fe", "4i", 0.3403, 0, 0.1646], ["Se", "4i", 0.1383, 0, 0.0286], ["Se", "4i", 0.2058, 0, 0.6395], ["Se", "4i", 0.4809, 0, 0.681]], "relaxed_in": "r²SCAN", "starting_structure": "a calculated one from the Open Quantum Materials Database"}, "ground_state": {"method": "r²SCAN", "program": "dft", "energy_above_hull_meV_per_atom": 97, "magnetic_order": "ferrimagnetic"}, "notes_on_the_results": {"notes": ["The conductivity isn't settled, since in displacements as large as thermal motion's at 600 K the cubic forces are 31.8% of the harmonic ones, and we trust force constants of the lattice at rest only up to 30%. The fitted force constants give no imaginary phonon.", "Its phonons' widths are on average 14.5% of their frequencies, where we trust this perturbation theory only up to 8%. The solution itself came to 0.60 W/(m K), as a mean over directions. That and the figures below may be far off, and count as no values. In our tests, crystals that were too anharmonic mostly came out at 0.4 to 0.9 times their measured conductivities, but CuI at 4 times. The force constants were fitted to the forces in 142 randomly displaced supercells, without the long-range forces of Born charges, which need a gap.", "By direction, the solution came to 0.52 W/(m K) along a, 0.72 along b and 0.56 along c.", "The forces are those of the ferrimagnetic state that was calculated, at 0 K. Heat that the spins carry is left out, and so is their scattering of phonons. That scattering would lower the lattice's part, above all where the spins are disordered. In r²SCAN the crystal has no gap, or one of under 0.1 eV. Heat that electrons carry, which is most of a good metal's, is left out, and so is their scattering of phonons. In our test, InAs, InSb and black phosphorus, whose calculated gaps are under 0.1 eV, came within 13% of their measured conductivities. Cu, TiC and θ-TaN came within 15% of the lattice's part in published calculations that have that scattering, but W was 4 times as high. Al was about 2 to 3.5 times as high as published even without it. TiN, HfN, TaC and NbC, which were checked for their high values, were 4 to 9 times as high as published lattice parts.", "The heat capacity is 2.08 MJ/(m³ K). In displacements as large as classical thermal motion's, the cubic forces are 32% of the harmonic ones. The strongest bonds set that figure, which says little of a loosely held atom. Over all the modes, most of which carry little heat, the phonons' widths are on average 14.5% of their frequencies. Four-phonon collisions make 18% of the scattering of those that carry the heat.", "Half of the heat is carried by phonons below 43 cm⁻¹, and nine tenths below 134, in a spectrum that reaches 231. Half is carried by free paths of over 2.3 nm, in modes that hold 1.3% of the heat capacity. Half is carried by phonons that are faster than 1.8 km/s, and half by those that live longer than 1.3 ps. These medians follow whichever modes still carry the heat, so more scattering can raise them.", "By frequency, in steps of 20 cm⁻¹ from zero, the shares of the heat are 18, 29, 17, 13, 8, 4, 3, 4 and 3%, with 2% above 180. By branch, counted from the lowest at each wavevector, the first 6 carry 23, 23, 22, 3, 3 and 2%, and the other 24 together 24%.", "These are the 8 modes with the largest shares of the heat on this mesh of 1,050 wavevectors, each with its number of equivalent wavevectors, its frequency, speed and lifetime, and their joint share: branch 3 at q = (0, 1/15, 0), ×2, 24 cm⁻¹, 3.7 km/s, 7.2 ps, 2.7%; branch 1 at q = (1/5, 0, 0), ×2, 10 cm⁻¹, 2.0 km/s, 29 ps, 2.4%; branch 3 at q = (1/5, 0, 0), ×2, 20 cm⁻¹, 3.8 km/s, 7.8 ps, 2.3%; branch 3 at q = (0, 0, 1/7), ×2, 23 cm⁻¹, 3.9 km/s, 5.9 ps, 2.1%; branch 3 at q = (1/5, 0, −1/7), ×2, 25 cm⁻¹, 3.5 km/s, 6.0 ps, 1.7%; branch 3 at q = (1/5, 1/15, 0), ×4, 29 cm⁻¹, 3.5 km/s, 3.0 ps, 1.5%; branch 1 at q = (0, 0, 1/7), ×2, 12 cm⁻¹, 2.1 km/s, 12 ps, 1.2%; branch 2 at q = (1/5, 1/15, −1/7), ×4, 19 cm⁻¹, 2.1 km/s, 6.8 ps, 1.2%. The modes nearest Γ also stand for the longer waves that the mesh misses, so their shares, and those of the lowest frequencies, depend on the mesh. The four-phonon rates are sampled at random, so the lifetime and share of a mode that is scattered mostly that way can be far off.", "It would be 12% higher without four-phonon scattering, the same with one isotope of each element, and the same by relaxation times, which treat every collision as resisting the flow. Tunnelling between modes gives 49% of it, or 0.29 W/(m K), which is left out of the shares of the heat above. Our own correction for the longest sound waves, which phono3py's mesh samples poorly, gives 6% of the conductivity. In grains of 100 nm, whose walls scatter every phonon, it is 0.58 W/(m K), or 97% as much. That includes 0.29 W/(m K) of tunnelling, which was calculated again with the walls' scattering added to the modes' widths. Of the heat in those grains, tunnelling aside, half is carried below 46 cm⁻¹ and nine tenths below 138, and the lowest three branches carry 65%. With tunnelling, the conductivity within such a grain is 0.50 W/(m K) along a, 0.70 along b and 0.54 along c. Tunnelling isn't calculated again for the mean values without four-phonon scattering and with one isotope of each element, but is held at 0.29 W/(m K).", "By the fitted force constants, the lowest optical mode at Γ is 60 cm⁻¹, moving the atoms mostly along b, with 61% of its kinetic energy on Fe (53% on Fe1) and 39% on Se (38% on Se3); and the lowest mode of the waves that double the cell, at q = (0, 0, 1/2), is 36 cm⁻¹, moving the atoms mostly along b, with 52% of its kinetic energy on Se (28% on Se1 and 21% on Se3) and 48% on Fe (27% on Fe2 and 21% on Fe1). Under 40 cm⁻¹ the fit can be off by tens of cm⁻¹, and can hide a weak instability. A mode can be low because its atoms are heavy, so these shares needn't show which atom is held most loosely.", "At 600 K its phonons are strongly damped. Heat then also shifts their frequencies, which is left out, and can change the value by a third or more.", "A separate calculation of its harmonic spectrum, by frozen waves, found no imaginary mode at its own wavevectors.", "The remaining notes are on the crystal's structure and ground state.", "Its opposed Fe moments are equal, as in an antiferromagnet, and it counts as ferrimagnetic only because no symmetry relates their sites."]}, "run_times": {"this_property": ["Drawing of randomly displaced supercells: 2 s on 4 vCPUs (AMD EPYC).", "r²SCAN single point, 146 runs (spin-polarised): from 18 s (30 atoms, 3×3×3 k-mesh) to 3.4 min (50 atoms, 3×3×3 k-mesh) on 16 vCPUs, summing to 3.3 h.", "phono3py and FourPhonon, phonon Boltzmann transport with three-phonon scattering and randomly sampled four-phonon processes, after a fit of force constants to given forces (10 atoms, 1,050 three-phonon q-points): 5.5 min on 16 vCPUs (AMD EPYC).", "Together these used 55 vCPU-hours."]}}